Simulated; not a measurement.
{"formula": "NaGaO2", "space_group": "Pna2_1", "property": "electronic permittivity and Born charges", "method": {"name": "HSE06 perturbation theory, with the ions held, on the structure from r²SCAN", "program": "dft", "known_error": "In our tests of HSE06 on 19 crystals without moments, the electronic permittivity was typically 2% from the measured one, and at worst 35% too low."}, "notes": ["The indices and the reflectance, at normal incidence, hold well below the gap and above the vibrations, and the polarisability is by Clausius and Mossotti's relation. A single permittivity is a mean over directions, and the single index and the reflectance follow from the mean electronic permittivity. The principal indices are listed lowest first, and the birefringence is their spread.", "Tensors have x along a and y in the plane of a and b, and a Born tensor is that of the atom at its site's listed position, with a row for each direction of the field. An element's sites are numbered in the structure's order.", "The structure's stability wasn't tested in HSE06.", "The remaining notes are on the crystal's structure and ground state.", "The gap in r²SCAN is typically 20 to 30% too narrow, by our tests."], "values": {"electronic_permittivity": 2.76, "refractive_index": 1.66, "principal_refractive_indices": [1.653, 1.661, 1.67], "birefringence": 0.017, "reflectance_below_the_gap": 0.062, "electronic_polarisability_Å3_per_formula_unit": 4.62, "electronic_permittivity_tensor": [[2.79, 0, 0], [0, 2.73, 0], [0, 0, 2.76]], "born_charges_e": [{"site": "Na", "mean": 1.05, "tensor": [[1.03, 0.03, -0.01], [-0.01, 1.06, 0], [-0.02, -0.03, 1.07]]}, {"site": "Ga", "mean": 2.64, "tensor": [[2.7, -0.23, -0.06], [0.24, 2.59, -0.26], [0.09, 0.25, 2.65]]}, {"site": "O1", "mean": -1.84, "tensor": [[-1.41, -0.09, 0.13], [-0.24, -1.83, 0.46], [0.17, 0.49, -2.28]]}, {"site": "O2", "mean": -1.85, "tensor": [[-2.32, 0.48, -0.06], [0.5, -1.81, -0.07], [-0.02, -0.1, -1.43]]}]}, "structure": {"cell": {"a": 5.516, "b": 7.189, "c": 5.284}, "sites": [["Na", "4a", 0.0673, 0.1225, 0], ["Ga", "4a", 0.0639, 0.6262, 0.0159], ["O", "4a", 0.0398, 0.5888, 0.3617], ["O", "4a", 0.1124, 0.1632, 0.4353]], "relaxed_in": "r²SCAN", "starting_structure": "a measured one from the Crystallography Open Database"}, "ground_state": {"method": "r²SCAN", "program": "dft", "energy_above_hull_meV_per_atom": 0, "magnetic_order": "none"}, "run_times": {"this_property": ["HSE06 single point (16 atoms, 18 k-points): 14 s on 16 vCPUs (AMD EPYC).", "HSE06 DFPT permittivity and Born charges with their ground state (16 atoms, 18 k-points, further k-points of its own for the field's response): 50 s on 16 vCPUs (AMD EPYC).", "Together these used 17 vCPU-minutes."]}}